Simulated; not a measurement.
{"material": "amorphous Ta₅₀Bi₃₀Ti₁₂Nb₈ oxide", "nominal_atomic_percent": {"Bi": 9.55, "Nb": 2.55, "O": 68.15, "Ta": 15.92, "Ti": 3.82}, "how_its_cells_were_made": "The learned potential PET-MAD-S 1.6 cooled 6 melts of about 100 atoms (starting temperature 4000 to 4300 K) at 89 to 95 K/ps, with its pressure corrected to DFT's, to 45% of their starting temperature, and then to 300 K in a few ps. VASP, in r²SCAN+rVV10 without spin, then relaxed each glass's atoms and volume at 0 K. Springs kept the hot anions from pairing. So fast a quench leaves more disorder than a real glass has, and the composition may really crystallise or unmix.", "cell": "Number 6 of 6. One cell's values scatter about the glass's.", "atoms_in_the_cell": {"Bi": 10, "Nb": 2, "O": 68, "Ta": 16, "Ti": 4}, "structure": {"method": "A learned potential's quench, last relaxed in r²SCAN+rVV10 by our DFT code.", "cubic_cell_side_angstrom": 11.395, "positions_angstrom": {"Bi": [[11.09, 7.38, 9.48], [1.65, 8.73, 0.72], [7.1, 0.0, 6.83], [9.53, 4.86, 7.37], [9.84, 10.23, 0.52], [3.06, 1.18, 1.64], [6.38, 9.37, 2.24], [9.96, 4.92, 3.84], [6.26, 4.52, 2.52], [3.23, 3.58, 4.72]], "Nb": [[3.39, 0.18, 7.07], [5.3, 1.07, 4.11]], "O": [[1.72, 7.75, 10.22], [5.59, 0.02, 2.68], [9.17, 6.4, 5.97], [1.2, 4.54, 0.17], [6.38, 7.02, 5.6], [10.93, 8.14, 0.79], [4.17, 5.21, 1.77], [5.2, 9.66, 0.51], [1.23, 1.88, 10.84], [0.89, 7.92, 5.71], [6.46, 4.63, 10.37], [8.74, 10.2, 7.98], [6.69, 10.25, 9.54], [2.99, 4.49, 9.4], [8.18, 7.73, 3.65], [5.48, 0.86, 10.81], [10.15, 2.41, 0.53], [7.82, 2.18, 10.42], [2.03, 10.61, 8.17], [5.19, 2.82, 8.7], [0.43, 10.64, 5.97], [3.06, 11.06, 10.61], [5.07, 6.3, 8.43], [4.25, 8.79, 9.44], [7.14, 4.89, 7.42], [10.8, 6.98, 3.23], [5.01, 0.19, 5.76], [7.15, 9.68, 5.66], [5.27, 2.94, 3.63], [3.7, 6.35, 10.99], [6.58, 2.87, 1.08], [11.33, 3.83, 2.65], [4.69, 3.98, 6.38], [2.29, 4.46, 6.8], [9.5, 8.91, 10.08], [7.35, 4.43, 4.64], [4.25, 3.13, 11.28], [1.01, 9.2, 3.46], [9.85, 9.62, 2.71], [2.62, 1.66, 8.58], [7.24, 1.24, 4.87], [0.45, 5.46, 4.97], [2.1, 7.04, 2.25], [4.88, 5.39, 4.19], [10.47, 0.5, 3.88], [9.75, 9.18, 5.44], [8.87, 5.85, 9.15], [8.1, 0.23, 1.17], [9.33, 0.56, 6.27], [3.18, 2.0, 6.3], [2.7, 6.52, 4.64], [4.84, 7.95, 2.78], [2.54, 3.22, 1.71], [3.02, 9.94, 6.06], [4.69, 11.27, 8.3], [8.21, 8.67, 0.94], [2.4, 7.39, 7.67], [8.83, 5.83, 1.69], [0.99, 1.22, 1.97], [8.64, 2.5, 2.85], [11.31, 9.03, 8.0], [3.39, 1.25, 3.77], [9.89, 3.12, 5.31], [0.05, 5.93, 7.72], [11.13, 0.47, 8.68], [6.88, 7.49, 10.18], [7.7, 7.82, 7.67], [0.59, 10.43, 10.91]], "Ta": [[3.45, 3.31, 8.0], [3.56, 7.13, 9.26], [1.4, 0.37, 9.81], [9.13, 1.67, 4.53], [0.52, 2.91, 1.16], [8.06, 7.99, 5.58], [10.9, 10.05, 4.22], [7.84, 8.85, 9.23], [8.34, 2.0, 0.92], [9.33, 7.54, 2.04], [5.96, 2.66, 10.45], [3.1, 4.59, 0.15], [6.13, 5.18, 5.76], [6.91, 5.9, 9.14], [10.46, 10.72, 7.37], [4.88, 10.53, 10.3]], "Ti": [[1.69, 9.09, 6.92], [1.35, 6.04, 6.43], [3.8, 6.58, 3.07], [1.12, 7.29, 3.88]]}}, "density": {"method": "The volume that VASP's r²SCAN+rVV10 gave after the learned potential's quench.", "known_error": "It was 4% from the measured density (root mean square) in 45 oxide glasses and dense films.", "g_per_cm3": 7.24}, "thermal_conductivity": {"method": "Calculated by the harmonic theory of Allen and Feldman, in r²SCAN+rVV10 without spin, by our plane-wave PAW DFT code. That relaxed the cell's atoms again at its volume, to 0.003 eV/Å, and found its force constants by perturbation theory, at 500 eV and Γ. They were interpolated to 4×4×4 wavevectors, with the long-ranged forces of the Born charges. A mode's diffusivity sums its couplings to the others by the heat flux, and we gave that sum's delta function a Gaussian's standard deviation of 1 meV, which is four spacings of the lower half of the modes. The modes have Bose–Einstein statistics, and the structure is frozen at every temperature. Anharmonicity, the long free paths of sound waves, any electrons' heat and a film's interfaces are left out.", "known_error": "It usually reads low, and it failed its check on films. For about 55 bulk oxide glasses at room temperature, it gave a median 0.8 of the measured value, and 0.65 to 1.1 for eight in ten. About a quarter of those were measured as diffusivities, which we multiplied by our own heat capacities. For 19 oxide and nitride films the median was 0.8 too, but that range was 0.5 to 1.6, and it predicted the changes between one laboratory's films no better than assuming none. In–Zn and In–Ga–Zn oxides read 0.45 to 0.75, and no oxide of Hf or Zr could be checked. Other temperatures are nearly unchecked, and the cold values can be much lower still, as Si₃N₄'s was at 100 K.", "cautions": ["Some of these results are doubtful; see the notes after them."], "at_300_k_w_per_m_k": 0.652, "along_x_y_and_z_at_300_k_w_per_m_k": [0.674, 0.66, 0.621], "by_temperature_w_per_m_k": {"100 K": 0.332, "150 K": 0.453, "200 K": 0.541, "250 K": 0.605, "300 K": 0.652, "400 K": 0.711, "500 K": 0.746, "600 K": 0.766}, "notes_on_the_results": {"cautions": ["In this cell, some interpolated modes away from Γ are imaginary, and are left out."]}}, "dielectric_response": {"method": "Perturbation theory in r²SCAN+rVV10 by our DFT code, on a shifted 2×2×2 mesh, with the ions' part from the harmonic modes at Γ. One soft mode can dominate that part in a cell.", "known_error": "These weren't themselves checked against measurements. In 356 oxide cells both constants were a median 2% above those of a method in VASP, whose static constant erred by about 25% against measured oxides. That one was 1.6 to 1.8 times too high for five of nine films with much La or Zr, and only 0.4 to 0.6 of the four highest measured constants, those of Nb₂O₅, SrTa₂O₆, LaLuO₃ and a bismuth borate.", "electronic_dielectric_constant": 4.57, "static_dielectric_constant": 35.7, "mean_born_charges_e": {"Bi": 4.34, "Nb": 5.66, "O": -2.57, "Ta": 6.25, "Ti": 5.0}}, "run_times": ["r²SCAN+rVV10 relaxation, perturbation theory with a field and Allen–Feldman sums in our DFT code (100 atoms): 703 s on 16 vCPUs (AMD EPYC)."]}